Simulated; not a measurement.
{"formula": "Zn3N2", "space_group": "Ia-3", "property": "phonon spectrum", "method": {"name": "harmonic phonons by finite displacements in r²SCAN", "program": "Our DFT code for the forces and phonopy 4.13 for the interpolation, with our own scripts for the force constants and sums", "known_error": "In our tests of r²SCAN on insulators without moments, the highest optical frequency at Γ, without any longitudinal shift, was typically 1.3% from the measured one (91 crystals) and the entropy at 298 K 1.2% (62), with nine in ten within about 6 and 4%, but one soft polar mode was 30% too low."}, "notes": ["The force constants are from frozen waves at 3 distinct wavevectors, on a superlattice that is at least 16 Å across.", "The sums over the modes are given whether or not the crystal survives to each temperature, and leave out anharmonicity and thermal expansion.", "An instability between the calculated wavevectors could be missed, as could a weak one to a uniform strain.", "The Debye temperature is that of a Debye spectrum with the same mean frequency, and can lie far from the usual one, which rests on the sound waves.", "The dispersion's lines are in the reciprocal axes of the conventional cell, and run from Γ up to the wave that doubles the primitive cell. A point with * is interpolated, which is least sure for the lowest branches, and can make a real mode imaginary. Without the LO–TO splitting, its longitudinal modes may be too low at ζ = 0, and any interpolated point is less sure. Only the lowest and the highest modes are listed, and … stands for the rest."], "caution": "Some of these results are doubtful; see the notes after them.", "values": {"has_imaginary_modes": false, "highest_frequency_cm-1": 583, "optical_frequencies_at_gamma_cm-1": [81, 81, 81, 91, 91, 91, 95, 95, 95, 96, 96, 96, 97, 104, 104, 104, 106, 107, 107, 118, 118, 118, 122, 122, 124, 124, 124, 124, 124, 124, 130, 130, 130, 130, 130, 146, 146, 163, 166, 166, 166, 166, 166, 166, 168, 168, 168, 179, 179, 179, 183, 188, 188, 188, 194, 211, 211, 211, 222, 222, 222, 235, 235, 235, 235, 235, 259, 276, 276, 351, 351, 351, 373, 386, 386, 386, 410, 410, 410, 414, 414, 421, 421, 421, 458, 458, 458, 459, 459, 459, 485, 485, 485, 491, 491, 491, 508, 508, 508, 513, 513, 521, 539, 539, 539, 546, 546, 546, 548, 556, 556, 564, 564, 564, 566, 566, 566], "frequencies_at_zone_boundary_cm-1": {"H": [58, 62, 62, 74, 74, 74, 88, 88, 88, 92, 92, 92, 96, 97, 97, 102, 102, 102, 104, 104, 112, 112, 112, 112, 112, 112, 119, 119, 119, 126, 126, 128, 128, 128, 132, 132, 132, 144, 144, 144, 155, 160, 160, 160, 166, 166, 172, 172, 172, 172, 187, 187, 187, 189, 189, 189, 194, 194, 194, 201, 201, 201, 238, 240, 240, 240, 254, 254, 254, 254, 254, 254, 353, 353, 353, 366, 403, 403, 406, 411, 411, 416, 416, 416, 441, 441, 441, 443, 443, 443, 450, 450, 459, 459, 459, 499, 499, 499, 512, 524, 524, 524, 527, 527, 528, 535, 535, 538, 538, 538, 545, 546, 546, 546, 569, 569, 569, 580, 580, 580], "N": [63, 63, 66, 66, 78, 78, 81, 81, 88, 88, 89, 89, 97, 97, 98, 98, 103, 103, 106, 106, 109, 109, 115, 115, 119, 119, 123, 123, 127, 127, 134, 134, 138, 138, 139, 139, 141, 141, 146, 146, 146, 146, 152, 152, 160, 160, 169, 169, 173, 173, 177, 177, 179, 179, 189, 189, 194, 194, 202, 202, 221, 221, 233, 233, 241, 241, 244, 244, 249, 249, 256, 256, 359, 359, 362, 362, 392, 392, 404, 404, 419, 419, 429, 429, 436, 436, 440, 440, 446, 446, 463, 463, 472, 472, 481, 481, 498, 498, 502, 502, 506, 506, 523, 523, 532, 532, 539, 539, 545, 545, 554, 554, 556, 556, 563, 563, 571, 571, 573, 573]}, "dispersion_cm-1": {"(ζ, 0, 0)": {"ζ = 0": [0, 0, 0, 81, 81, 81, 91, 91, 91, 95, 95, 95, 96, 96, 96, 97, 104, 104, 104, 106, 107, 107, 118, 118, 118, 122, 122, 124, 124, 124, 124, 124, 124, 130, 130, 130, 130, 130, "…", 546, 546, 546, 548, 556, 556, 564, 564, 564, 566, 566, 566], "ζ = 1/2*": [50, 53, 69, 73, 83, 84, 86, 87, 89, 92, 93, 93, 95, 97, 98, "…", 566, 568, 573, 581, 581], "ζ = 1": [58, 62, 62, 74, 74, 74, 88, 88, 88, 92, 92, 92, 95, 97, 97, 102, 102, 102, 104, 104, 112, 112, 112, 113, 113, 113, 119, 119, 119, 126, 126, 128, 128, 128, 132, 132, 132, "…", 538, 538, 538, 545, 546, 546, 546, 569, 569, 569, 580, 580, 580]}, "(ζ, ζ, 0)": {"ζ = 0": [0, 0, 0, 81, 81, 81, 91, 91, 91, 95, 95, 95, 96, 96, 96, 97, 104, 104, 104, 106, 107, 107, 118, 118, 118, 122, 122, 124, 124, 124, 124, 124, 124, 130, 130, 130, 130, 130, "…", 546, 546, 546, 548, 556, 556, 564, 564, 564, 566, 566, 566], "ζ = 1/4*": [37, 40, 70, 74, 75, 84, 85, 86, 89, 89, 92, 94, 95, 96, 99, "…", 564, 566, 570, 570, 580], "ζ = 1/2": [63, 63, 66, 66, 78, 78, 81, 81, 87, 87, 89, 89, 97, 97, 98, 98, 103, 103, 106, 106, 109, 109, 115, 115, 119, 119, 123, 123, 127, 127, "…", 554, 554, 556, 556, 563, 563, 571, 571, 573, 573]}, "(ζ, ζ, ζ)": {"ζ = 0": [0, 0, 0, 81, 81, 81, 91, 91, 91, 95, 95, 95, 96, 96, 96, 97, 104, 104, 104, 106, 107, 107, 118, 118, 118, 122, 122, 124, 124, 124, 124, 124, 124, 130, 130, 130, 130, 130, "…", 546, 546, 546, 548, 556, 556, 564, 564, 564, 566, 566, 566], "ζ = 1/2*": [70, 70, 70, 70, 73, 73, 73, 73, 84, 84, 84, 84, 87, 87, 87, 87, 114, 114, 114, 114, 122, 122, 122, 122, 123, 123, 123, 123, 129, 129, 129, 129, 135, 135, 135, 135, 145, 145, 145, 145, 153, 153, 153, 153, 162, 162, 162, 162, 171, 171, 171, 171, 182, 182, 182, 182, 196, 196, 196, 196, "…", 516, 516, 516, 516, 536, 536, 536, 536, 549, 549, 549, 549, 560, 560, 560, 560, 578, 578, 578, 578], "ζ = 1": [58, 62, 62, 74, 74, 74, 88, 88, 88, 92, 92, 92, 95, 97, 97, 102, 102, 102, 104, 104, 112, 112, 112, 113, 113, 113, 119, 119, 119, 126, 126, 128, 128, 128, 132, 132, 132, "…", 538, 538, 538, 545, 546, 546, 546, 569, 569, 569, 580, 580, 580]}}, "density_of_states": {"bin_width_cm-1": 40, "percent_of_modes": [0, 5, 17, 15, 13, 5, 6, 0, 2, 3, 7, 7, 6, 9, 5]}, "mean_frequency_cm-1": 282, "mean_frequency_by_element_cm-1": {"Zn": 164, "N": 458}, "debye_temperature_of_the_mean_frequency_K": 540, "widest_gap_cm-1": 75, "branch_groups": [{"branches": 72, "range_cm-1": [0, 276], "kinetic_energy_percent": {"Zn": 95}}, {"branches": 4, "range_cm-1": [351, 373], "kinetic_energy_percent": {"N": 91}}, {"branches": 44, "range_cm-1": [386, 583], "kinetic_energy_percent": {"N": 92}}], "zero_point_energy_meV_per_atom": 52.4, "vibrational_free_energy_meV_per_atom": {"50 K": 52, "100 K": 50, "200 K": 37, "298 K": 15, "600 K": -91, "1000 K": -287}, "vibrational_entropy_J_per_K_mol_atoms": {"50 K": 2.1, "100 K": 7.5, "200 K": 17.4, "298 K": 25.1, "600 K": 40.8, "1000 K": 53.1}, "isochoric_heat_capacity_J_per_K_mol_atoms": {"50 K": 4.9, "100 K": 10.9, "200 K": 17.5, "298 K": 20.8, "600 K": 23.7, "1000 K": 24.5}, "isochoric_specific_heat_at_298_K_J_per_g_K": 0.463, "mean_on_site_force_constant_N_per_m": {"Zn": 134, "N": 183}, "rms_displacement_along_one_axis_at_298_K_Å": {"Zn": 0.088, "N": 0.077}, "rms_displacement_along_one_axis_at_0_K_Å": {"Zn": 0.044, "N": 0.055}}, "measured": ["Measured: heat capacity 26 cal/(mol K) (298.15 K).", "Measured: heat capacity 109.3 J/(mol K) (298 K).", "Measured: standard entropy 140 J/(mol K), or 28 J/(K·mol of atoms).", "Measured: standard entropy 140 J/(mol K)."], "structure": {"cell": {"a": 9.716}, "sites": [["Zn", "48e", 0.0997, 0.1484, 0.6234], ["N", "8a", 0, 0, 0], ["N", "24d", 0.2706, 0, 0.25]], "relaxed_in": "r²SCAN", "starting_structure": "a calculated one from the Materials Project"}, "ground_state": {"method": "r²SCAN", "program": "our DFT code", "energy_above_hull_meV_per_atom": 0, "magnetic_order": "none"}, "notes_on_the_results": {"notes": ["With so small a gap the electrons are smeared by 0.15 eV, as a metal's are, which can put some of them across it.", "The band gap in r²SCAN is too small for Born charges, so the LO–TO splitting is left out near Γ, and the top of each band of modes may be too low. So may the highest frequency, and any gap between the bands may be too wide or not be real.", "The zone's boundary is listed only where a wave doubles the cell. The softest mode there has 100% of its kinetic energy on Zn. Zn moves furthest.", "The remaining notes are on the crystal's structure and ground state.", "Only estimates put some other structures of this formula higher, so one may still be lower. They rest partly on a stored DFT result in ABINIT's r²SCAN, shifted by a fit to the scale of our DFT code's r²SCAN, and partly on a structure that a learned potential relaxed, and DFT didn't.", "In r²SCAN, a gap as narrow as this crystal's is often half the real one, or less."]}, "run_times": {"this_property": ["Our DFT code, r²SCAN single point, 50 runs: from 18 s (40 atoms, 6×6×6 k-mesh) to 4.3 min (80 atoms, 108 k-points) on 16 vCPUs (AMD EPYC), summing to 2.5 h.", "phonopy, phonon spectrum and thermal properties from given force constants (40 atoms): 2 s on 4 vCPUs (AMD EPYC).", "phonopy, phonon density of states from given force constants (40 atoms): 2 s on 4 vCPUs (AMD EPYC).", "phonopy, phonon dispersion from given force constants (40 atoms): 2 s on 4 vCPUs (AMD EPYC).", "Together these used 40 vCPU-hours."]}}